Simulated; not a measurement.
{"formula": "FePd5Au4", "space_group": "P4/mmm", "property": "plasma frequency and Fermi velocity", "method": {"name": "r²SCAN", "program": "The DFT code and BoltzTraP2 26.3.1", "known_error": "In our tests on 28 metals, its plasma frequencies missed the measured ones by 13% in the median and were mostly too high, most of all in the magnets Fe and FeSn, at 1.7 and 2.6 times the measured."}, "notes": ["BoltzTraP2 interpolated the bands from 1300 irreducible k-points. The sums over the Fermi surface are at 300 K, without spin–orbit coupling. The plasma frequency is Drude's, unscreened. All electrons are taken to have one mean free path λ, which isn't calculated. Correlations that make electrons heavier are left out.", "These are the figures of the magnetic order that is given, and can change much with that order.", "The remaining notes are on the crystal's structure and ground state.", "r²SCAN puts the magnetic metals Cr, Fe and Co too low in energy beside many of their compounds, so one that has been made can seem unstable, most of all where that element is among its competing phases.", "r²SCAN can give a metal moments that are too large, or that the real one lacks, and can choose the wrong order."], "caution": "The crystal's structure or ground state is in some doubt; see the notes after the results.", "structure": {"cell": {"a": 2.879, "c": 18.994}, "sites": [["Fe", "1a", 0, 0, 0], ["Pd", "1d", 0.5, 0.5, 0.5], ["Pd", "2h", 0.5, 0.5, 0.0846], ["Pd", "2h", 0.5, 0.5, 0.2938], ["Au", "2g", 0, 0, 0.1912], ["Au", "2g", 0, 0, 0.397]], "relaxed_in": "r²SCAN", "starting_structure": "a calculated one from the Alexandria database"}, "values": {"plasma_frequency_eV": 5.42, "rms_fermi_velocity_1e5_m_per_s": 6.09, "resistivity_times_mean_free_path_1e-16_ohm_m2": 11.3, "lowest_plasma_frequency_eV": 4.16, "highest_plasma_frequency_eV": 5.95, "resistivity_times_mean_free_path_along_best_axis_1e-16_ohm_m2": 9.02, "resistivity_times_mean_free_path_along_worst_axis_1e-16_ohm_m2": 22.8}, "ground_state": {"method": "r²SCAN", "program": "dft", "energy_above_hull_meV_per_atom": 11, "magnetic_order": "antiferromagnetic", "kind_of_order_is_decided_in_this_method": false}, "notes_on_the_results": {"notes": ["The plasma frequency is 5.95 eV in the ab plane and 4.16 along c, with a root mean square of 5.42. On their own k-mesh, these sums have 0.48 states per eV and atom at the Fermi level.", "The resistivity times λ is 9.02 × 10⁻¹⁶ Ω m² in the ab plane and 22.8 along c, with a harmonic mean of 11.3.", "The remaining notes are on the crystal's structure and ground state.", "The magnetic order is undecided, since the lowest states are too close to rank with confidence."]}, "run_times": {"this_property": ["r²SCAN single point with band energies, 21 runs (20 atoms, 288 k-points, spin-polarised): from 51 s (bands at 45 k-points) to 2.1 min (bands at 217 k-points) on 16 vCPUs (AMD EPYC), summing to 34 min.", "BoltzTraP2, band interpolation and Boltzmann transport, 5 runs (20 atoms, 52 bands): from 12 s (100 irreducible k-points) to 35 s (1,300 irreducible k-points) on 4 vCPUs (AMD EPYC), summing to 1.8 min.", "Together these used 9.3 vCPU-hours."]}}